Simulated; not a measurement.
{"formula": "YScPt2Ga4", "space_group": "Amm2", "property": "relaxed structure and formation energy", "method": {"name": "r²SCAN", "program": "dft", "known_error": "On alloys and other crystals with few anions or none in our tests, it missed measured formation enthalpies by 0.05 eV per atom and volumes by 1.5% on average. Its competing phases and elements may have used one too. Put on one zero, their energies agreed within 0.13 meV per atom in nine of ten, but about one magnetic run in fifty ended in another state."}, "notes": ["A learned potential took the relaxation's first steps, and DFT finished it. No distortion of lower symmetry was looked for, except any that an order of spins or orbitals brings, so the crystal may be unstable against one.", "The values with spin–orbit coupling rest on a further run, with no atom moved. All the others leave it out.", "The hull is built from a list of measured and predicted phases of these elements, in the same method. Most of those were relaxed by a learned potential and then loosely by DFT, which in a few left the potential's cell as it was.", "In our tests the cohesive energies of 22 transition metals missed by 0.4 eV per atom on average, and a compound carries its elements' errors in proportion.", "The states at the Fermi level are averaged over about 0.1 eV.", "A label such as Pt1 counts that element's sites, in the structure's order.", "Our list of phases has no other structure of this formula, so none was compared."], "values": {"formation_energy_eV_per_atom": -0.978, "energy_above_hull_meV_per_atom": 7, "cohesive_energy_eV_per_atom": 4.84, "band_gap_eV": 0.0, "states_at_fermi_level_per_eV_per_atom": 0.35, "unenhanced_sommerfeld_coefficient_mJ_per_K2_per_mol_of_atoms": 0.83, "density_g_per_cm3": 9.47, "volume_Å3_per_atom": 17.6, "magnetic_order": "none", "formation_energy_with_spin_orbit_eV_per_atom": -0.971, "band_gap_with_spin_orbit_eV": 0.0, "states_at_fermi_level_with_spin_orbit_per_eV_per_atom": 0.35, "dimensions_of_bonding": 3, "is_polar": true, "nearest_neighbours_Å": {"Ga–Ga": 2.57, "Pt–Ga": 2.58, "Sc–Pt": 2.86, "Y–Pt": 2.86}, "neighbours": {"Y": "3 Pt (1 at 2.86 and 2 at 3.01 Å) and 10 Ga (4 at 2.98, 2 at 3.16 and 4 at 3.30 Å)", "Sc": "3 Pt (1 at 2.86 and 2 at 3.01 Å) and 10 Ga (4 at 2.93, 2 at 3.09 and 4 at 3.31 Å)", "Pt1": "6 Ga (2 at 2.59 and 4 at 2.64 Å) and 3 Y (1 at 2.86 and 2 at 3.01 Å)", "Pt2": "6 Ga (2 at 2.58 and 4 at 2.60 Å) and 3 Sc (1 at 2.86 and 2 at 3.01 Å)", "Ga1": "3 Pt (1 at 2.58 and 2 at 2.64 Å), 2 Ga at 2.66 and 2.68 Å, 2 Sc at 2.93 Å and 3 Y (1 at 3.16 and 2 at 3.30 Å) [2 more Ga at 3.29 Å]", "Ga2": "2 Ga at 2.57 and 2.66 Å, 3 Pt (1 at 2.59 and 2 at 2.60 Å), 2 Y at 2.98 Å and 3 Sc (1 at 3.09 and 2 at 3.31 Å) [2 more Ga at 3.29 Å]"}, "shortest_distances_of_other_pairs_Å": {"Y–Sc": 3.7}, "lowest_mixture_of_other_formulas": [{"formula": "ScPtGa2", "space_group": "Cmcm", "share_of_atoms": 0.5, "formation_energy_eV_per_atom": -0.954, "structure_is_by_analogy": true}, {"formula": "YPtGa2", "space_group": "Cmcm", "share_of_atoms": 0.5, "formation_energy_eV_per_atom": -1.015, "structure_is_by_analogy": true}], "energy_above_that_mixture_meV_per_atom": 7}, "structure": {"cell": {"a": 6.584, "b": 4.303, "c": 9.94}, "sites": [["Y", "2a", 0, 0, 0], ["Sc", "2b", 0.5, 0, 0.1705], ["Pt", "2a", 0, 0, 0.2878], ["Pt", "2b", 0.5, 0, 0.8823], ["Ga", "4c", 0.2037, 0, 0.7122], ["Ga", "4c", 0.3052, 0, 0.4529]], "relaxed_in": "r²SCAN", "before_relaxation": {"source": "a calculated one from the Open Quantum Materials Database", "space_group": "Amm2", "cell": {"a": 6.664, "b": 4.297, "c": 10.009}, "sites": [["Y", "2a", 0, 0, 0], ["Sc", "2b", 0.5, 0, 0.1639], ["Pt", "2a", 0, 0, 0.2875], ["Pt", "2b", 0.5, 0, 0.8775], ["Ga", "4c", 0.2048, 0, 0.71], ["Ga", "4c", 0.3045, 0, 0.4497]]}}, "notes_on_the_results": {"notes": ["The formation energy is relative to hcp Y (ferromagnetic in r²SCAN, unlike the real metal; the moments lower that metal by about 40 meV per Y atom), hcp Sc (ferromagnetic in r²SCAN, unlike the real metal; the moments lower that metal by about 40 meV per Sc atom), fcc Pt and α-Ga.", "No lower state came from starting with parallel or opposed spins."]}, "run_times": {"relaxation_and_ground_state": ["The learned potential PET-MAD, first guess at the structure, which DFT may not use (8 atoms): 13 s on 4 vCPUs (Intel Xeon).", "r²SCAN single point, 9 runs (8 atoms): from 14 s (240 k-points, light settings) to 34 s (600 k-points) on 4 vCPUs (AMD EPYC), summing to 3.4 min.", "r²SCAN single point, 4 runs (16 atoms, spin-polarised, light settings): from 21 s (120 k-points) to 31 s (160 k-points) on 16 vCPUs (AMD EPYC), summing to 1.8 min.", "r²SCAN relaxation, 2 runs (8 atoms): 12 s (300 k-points, 5 steps) and 19 s (600 k-points, 3 steps) on 16 vCPUs (AMD EPYC).", "r²SCAN single point with band energies (8 atoms, 288 k-points, bands at 262 k-points): 18 s on 16 vCPUs (AMD EPYC).", "r²SCAN single point with density of states (8 atoms, 144 k-points, 1,152-point k-mesh for the density of states): 38 s on 4 vCPUs (AMD EPYC).", "r²SCAN+SOC single point with density of states (8 atoms, 144 k-points, 1,152-point k-mesh for the density of states): 35 s on 16 vCPUs (AMD EPYC).", "Together these used 67 vCPU-minutes."]}}